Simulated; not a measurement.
{"formula": "TlCoAsCl6", "space_group": "P312", "property": "magnetic ground state among collinear orders", "method": {"name": "r²SCAN+U+rVV10 (U = 2.3 eV on Co)", "program": "dft", "known_error": "On oxides and halides with a U in our tests, it told rightly whether a magnet has a net moment or is an antiferromagnet in 158 of 184, missed measured ordered moments by 0.3 μB on average, and gave an order to 10 of 11 that really have none. Its competing phases and elements may have used any of our builds. Put on one zero, their energies agreed within 0.13 meV per atom in nine of ten, but about one magnetic run in fifty ended in another state."}, "notes": ["The moments are spins alone, and a site's is that within a sphere whose radius is about 0.4 of its atom's shortest bond.", "The values with spin–orbit coupling rest on a further run, with no atom moved and the spins started along c. All the others leave it out.", "In our tests on five chlorides and bromides, the gap in r²SCAN with a U was up to 1.5 eV too narrow."], "caution": "Some of these results are doubtful; see the notes after them.", "values": {"magnetic_order": "ferromagnetic", "kind_of_order_is_decided_in_this_method": false, "net_moment_μB_per_formula_unit": 3.0, "magnetisation_T": 0.14, "site_moments_μB": {"Co": 2.67, "Cl": 0.03}, "with_spin_orbit": {"sizes_of_spin_moments_μB": {"Co": 2.67}, "net_spin_moment_μB_per_formula_unit": 3.0}, "without_it_on_the_same_k_points": {"sizes_of_spin_moments_μB": {"Co": 2.67}, "net_spin_moment_μB_per_formula_unit": 3.0}, "list_of_orders": [{"order": "spins opposed in none of the Co–Co pairs at 6.39 Å and all at 7.04 Å", "energy_meV_per_magnetic_atom": -0.4}, {"order": "spins opposed in 2/3 of the Co–Co pairs at 6.39 Å and all at 7.04 Å", "energy_meV_per_magnetic_atom": -0.3}, {"order": "spins opposed in 2/3 of the Co–Co pairs at 6.39 Å and none at 7.04 Å", "energy_meV_per_magnetic_atom": -0.2}, {"order": "parallel spins", "energy_meV_per_magnetic_atom": 0}]}, "structure": {"cell": {"a": 6.386, "c": 7.035}, "sites": [["Tl", "1a", 0, 0, 0], ["Co", "1d", "1/3", "2/3", 0.5], ["As", "1f", "2/3", "1/3", 0.5], ["Cl", "6l", 0.0058, 0.3668, 0.6998]], "relaxed_in": "r²SCAN+U+rVV10 (U = 2.3 eV on Co)", "starting_structure": "a calculated one from the Alexandria database"}, "ground_state": {"method": "r²SCAN+U+rVV10", "program": "dft", "energy_above_hull_meV_per_atom": 75}, "notes_on_the_results": {"notes": ["By their coarse meshes of k-points, the list's energies can be several meV off.", "The lowest orders that were compared lie within 1 meV per magnetic atom of each other, so in this method the crystal would order only below about 10 K, if at all, unless other pairs of spins couple more strongly.", "The magnetic order is undecided, since the lowest states are too close to rank with confidence. One of them has opposed spins and no net moment, and the values are for another.", "No state is clearly lower than this one, of those found from five collinear starts. The list's distances and energies, per Co, are from rougher runs with fewer k-points, on the structure relaxed from parallel spins. With the full k-points, and relaxed only where that promised a gain, the best other state lies 0.3 meV per Co lower. That is so slight that parallel spins are shown by convention. The gap depends on the order: in r²SCAN+U+rVV10 and on the same k-points, another state, with opposed spins and no net moment, has a gap that is 0.06 eV wider. The list leaves out the state without moments, which lies at +2500.", "The electrons with a U may settle in several states, and this is the lowest that a search found in this cell."]}}